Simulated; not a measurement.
{"formula": "Ba2AcPaAs4", "space_group": "P2/m", "property": "effective masses", "method": {"name": "r²SCAN+rVV10 without spin–orbit coupling or phonons, as the bare bands' conductivity masses, averaged over each edge's carriers at 300 K", "program": "The DFT code and BoltzTraP2 26.3.1", "known_error": "We have no test on f bands, whose masses depend strongly on the functional."}, "notes": ["A carrier's mass is the harmonic mean over directions.", "The distance to the next band is the least at one k-point, among the states within 0.1 eV of the edge.", "In reality an actinide's 5f bands are much changed by spin–orbit coupling and by correlation, which are left out, so the figures for any edge that is made of them are only a rough guide.", "Coordinates of k are in the reciprocal axes of the conventional cell.", "The remaining notes are on the crystal's structure and ground state.", "Few compounds of Pa have been made, so a missing competing phase is likelier than usual.", "The ground state's two gaps alone don't show whether spin–orbit coupling has inverted the bands."], "caution": "Some of these results are doubtful; see the notes after them.", "structure": {"cell": {"a": 7.715, "b": 4.45, "c": 7.921, "beta": 108.87}, "sites": [["Ba", "1a", 0, 0, 0], ["Ba", "1e", 0.5, 0.5, 0], ["Ac", "1f", 0, 0.5, 0.5], ["Pa", "1g", 0.5, 0, 0.5], ["As", "2m", 0.2668, 0, 0.716], ["As", "2n", 0.2853, 0.5, 0.2923]], "relaxed_in": "r²SCAN+rVV10", "starting_structure": "a calculated one from the Alexandria database"}, "values": {"electron_mass_mₑ": 0.44, "electron_masses_by_direction_mₑ": {"at 2° from [101]": 0.34, "along b": 0.36, "at 4° from [10−1]": 0.96}, "electron_density_of_states_mass_mₑ": 0.59, "effective_density_of_conduction_states_at_300_K_per_cm3": 1.2e+19, "conduction_bottom_at": "Γ", "distance_to_the_next_conduction_band_eV": 0.11, "hole_mass_mₑ": 0.44, "hole_masses_by_direction_mₑ": {"at 14° from [101]": 0.29, "along b": 0.52, "at 12° from [10−1]": 0.67}, "hole_density_of_states_mass_mₑ": 0.44, "effective_density_of_valence_states_at_300_K_per_cm3": 7.3e+18, "valence_top_at": "zone-boundary point k = (0.5, 0, −0.5)", "distance_to_the_next_valence_band_eV": 0.23}, "ground_state": {"method": "r²SCAN+rVV10", "program": "dft", "energy_above_hull_meV_per_atom": 18, "magnetic_order": "none"}, "notes_on_the_results": {"notes": ["Spin–orbit coupling may invert these bands, which would make these masses false.", "The remaining notes are on the crystal's structure and ground state.", "In r²SCAN+rVV10, a gap as narrow as this crystal's is often half the real one, or less."]}, "run_times": {"this_property": ["r²SCAN+rVV10 single point with band energies, 6 runs (8 atoms, 100 k-points): from 13 s (bands at 72 k-points) to 44 s (bands at 287 k-points) on 16 vCPUs (Intel Xeon), summing to 2.6 min.", "BoltzTraP2, band interpolation and Boltzmann transport (8 atoms, 5 bands, 620 irreducible k-points): 29 s on 4 vCPUs (AMD EPYC).", "Together these used 44 vCPU-minutes."]}}